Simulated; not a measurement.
{"formula": "K3TlCo2F9", "space_group": "P-3m1", "property": "band gap", "method": {"name": "HSE06, without phonons or spin–orbit coupling, but for the values that name the coupling", "program": "dft", "known_error": "In our tests on 44 magnetic insulators of 3d metals, HSE06 missed the measured gap, mostly an edge of absorption, by 0.7 eV on average, and was usually too wide."}, "notes": ["Whether the gap is direct is judged in the zone of the magnetic cell, which is twice as large as the crystal's primitive cell and folds its bands.", "HSE06 can hold up moments and open a false gap in a compound that is really a metal, as many with one d electron or a mixed valence are.", "That is with the moments along c, and is only an estimate, since a magnet's band edges may be other states in the two methods.", "The remaining notes are on the crystal's structure and ground state.", "r²SCAN+U can choose the wrong magnetic order, or give one to a crystal that really has none."], "caution": "The crystal's structure or ground state is in some doubt; see the notes after the results.", "structure": {"cell": {"a": 5.903, "c": 7.696}, "sites": [["K", "1a", 0, 0, 0], ["K", "2d", "1/3", "2/3", 0.2919], ["Tl", "1b", 0, 0, 0.5], ["Co", "2d", "1/3", "2/3", 0.8494], ["F", "3e", 0.5, 0, 0], ["F", "6i", 0.1732, 0.8268, 0.7018]], "relaxed_in": "r²SCAN+U (U = 2.3 eV on Co)", "starting_structure": "a calculated one from the Alexandria database"}, "values": {"band_gap_eV": 0.98, "gap_type": "indirect", "least_direct_gap_eV": 1.31, "band_gap_with_spin_orbit_eV": 0.98, "sizes_of_the_largest_moments_within_atomic_spheres_μB": {"Co": 2.59, "Tl": 0.22}}, "ground_state": {"method": "r²SCAN+U", "program": "dft", "energy_above_hull_meV_per_atom": 81, "band_gap_eV": 0.2, "band_gap_with_spin_orbit_eV": 0.2, "magnetic_order": "antiferromagnetic", "kind_of_order_is_decided_in_this_method": false}, "notes_on_the_results": {"notes": ["Spin–orbit coupling doesn't change the gap in r²SCAN+U on this structure, and so is taken not to change HSE06's.", "The coupling changes the ground state's gap by at most a third, and on average narrows its direct gaps by under a third of the least one, so the bands are taken not to be inverted by it.", "The remaining notes are on the crystal's structure and ground state.", "The magnetic order is undecided, since a last start reached a state below the one that is given, and no other orders were tried there.", "Relaxed from bonds that are long and short in turn from ion to ion, which the starting structure's symmetry forbids, the crystal reaches a state with opposed spins that lies 28 meV per Co below the state that is given. That shifts atoms by up to 0.50 Å, and the gain includes any tilts or other moves that come with it. So it would distort, and the values are the undistorted crystal's.", "The ground state's band edges weren't searched for again with spin–orbit coupling, so its gap with that may be too wide."]}, "run_times": {"this_property": ["HSE06 single point with band energies, 3 runs (30 atoms, 36 k-points, bands at 3 k-points, spin-polarised): 52 to 63 s each on 32 vCPUs (AMD EPYC), summing to 2.8 min.", "PBEsol+U single point, 2 runs (30 atoms, 9 k-points, spin-polarised): 5 to 7 s each on 4 vCPUs (AMD EPYC).", "PBEsol+U search for the lowest filling of the orbitals (30 atoms, 9 k-points, spin-polarised, light settings): 4.8 min on 4 vCPUs (AMD EPYC).", "Together these used 1.8 vCPU-hours."]}}